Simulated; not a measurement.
{"formula": "Ba2Au4In2Al", "space_group": "I4/mmm", "property": "electric field gradients and quadrupole couplings", "method": {"name": "r²SCAN", "program": "dft", "known_error": "These runs use's own PAW data, which differ from the ground state's."}, "notes": ["The gradients are for atoms at rest. Vzz is the tensor's principal value of largest size. A coupling is the size of eQVzz/h, for the isotope's tabulated quadrupole moment Q (Stone, IAEA, INDC(NDS)-0833, 2021).", "Spin–orbit coupling is left out, which can move the gradients at and beside Au and In. In our tests it moved some heavy elements' by next to nothing, and Bi's in Bi₂Se₃ by over half."], "caution": "Some of these results are doubtful; see the notes after them.", "values": {"sites": {"Ba": {"Vzz_1e21_V_per_m2": 1.09, "asymmetry": 0.0, "isotope": "137Ba", "quadrupole_coupling_size_MHz": 6.24, "highest_NQR_line_MHz": 3.12}, "Au": {"Vzz_1e21_V_per_m2": -27.4, "asymmetry": 0.25, "Vzz_axis": "at right angles to c (towards a neighbouring Al)", "isotope": "197Au", "quadrupole_coupling_size_MHz": 362, "highest_NQR_line_MHz": 183}, "In": {"Vzz_1e21_V_per_m2": 0.15, "asymmetry": 0.0, "isotope": "115In", "quadrupole_coupling_size_MHz": 2.76, "highest_NQR_line_MHz": 0.461}, "Al": {"Vzz_1e21_V_per_m2": 3.72, "asymmetry": 0.0, "isotope": "27Al", "quadrupole_coupling_size_MHz": 13.2, "highest_NQR_line_MHz": 3.96}}}, "structure": {"cell": {"a": 7.185, "c": 9.06}, "sites": [["Ba", "4d", 0, 0.5, 0.25], ["Au", "8h", 0.2536, 0.2536, 0], ["In", "4e", 0, 0, 0.3309], ["Al", "2a", 0, 0, 0]], "relaxed_in": "r²SCAN", "starting_structure": "a calculated one from the Alexandria database"}, "ground_state": {"method": "r²SCAN", "program": "dft", "energy_above_hull_meV_per_atom": 125, "magnetic_order": "none"}, "notes_on_the_results": {"notes": ["By Löwdin's projections in the DFT code, Au's d orbitals hold 9.69 electrons, and dxy + dx²−y² − (dxz + dyz)/2 − dz² is +0.06, with z along the axis of Vzz. These counts move charge from anions to cations, so they compare only between sites with like neighbours, and to about 0.03 electron. A positive imbalance makes Vzz more positive, but uneven p orbitals, which aren't counted, often outweigh it.", "The gradient at Au is less sure than the known error says. Those of linear gold(I) were 11 to 38% too small, and those of square-planar gold(III) up to 1.9 mm/s off, most of all where the measured one is near zero.", "At Ba, In and Al, a coarser mesh of k-points may change the gradient by up to a quarter, or by 0.04 × 10²¹ V/m² where it is small."]}, "run_times": {"this_property": ["r²SCAN single point with electric field gradients (9 atoms, 12×12×12 k-mesh): 3.0 min on 4 vCPUs (Intel Xeon).", "r²SCAN single point with electric field gradients on a coarser k-mesh as a check (9 atoms, 10×10×10 k-mesh): 33 s on 4 vCPUs (Intel Xeon).", "r²SCAN single point (9 atoms, 384 k-points): 38 s on 4 vCPUs (Intel Xeon).", "Together these used 17 vCPU-minutes."]}}